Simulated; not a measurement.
{"formula": "Rb2(OH)Br", "space_group": "P2_1/m", "property": "Seebeck coefficient against doping and temperature", "of": {"carriers": "holes"}, "method": {"name": "Boltzmann equation at a constant relaxation time, on r²SCAN's bands with spin–orbit coupling and without rVV10", "program": "The DFT code and BoltzTraP2 26.3.1", "known_error": "In our only tests with gaps over 1 eV in r²SCAN, on three oxides and TiCoSb, whose gaps reach 2.2 eV, it fell short of all 14 measured coefficients, typically by a third. Our checks add no k-points between the lines that a note describes, so a value can occasionally be off by several times what they show, above all where many bands cross near an edge, as in a supercell."}, "notes": ["Each mass is that of one parabolic band with as many holes and the same conductivity or Seebeck coefficient.", "The values without an axis are for grains of all orientations side by side. In so low a symmetry the axes are the conductivity's principal ones, which are found anew at each doping and temperature.", "While one sign of carrier conducts, the coefficient depends on how the relaxation time changes with energy, and not on its length. The second set of values has scattering in proportion to the density of states, which in doped crystals missed measurements by more, nearly always falling short, and sometimes had the wrong sign.", "Doping only moves the Fermi level in the static crystal's bands, which is crude at 10²¹ per cm³. Phonon drag and polarons are left out, and whether the crystal can be so doped or so heated isn't calculated.", "The remaining notes are on the crystal's structure and ground state.", "The gap in r²SCAN+rVV10 is typically 20 to 30% too narrow, by our tests."], "caution": "Some of these results are doubtful; see the notes after them.", "values": {"net_doping_per_cm3": [1e+18, 1e+19, 1e+20, 1e+21], "seebeck_coefficient_microvolt_per_K": {"300 K": [855, 656, 458, 259], "600 K": [888, 690, 492, 292], "900 K": [898, 699, 501, 301]}, "seebeck_coefficient_with_scattering_by_density_of_states_microvolt_per_K": {"300 K": [825, 626, 428, 235], "600 K": [904, 705, 507, 310], "900 K": [922, 724, 525, 326]}, "seebeck_coefficient_by_axis_microvolt_per_K": {"best conducting": {"300 K": [850, 652, 454, 255], "600 K": [884, 686, 487, 287], "900 K": [894, 695, 496, 296]}, "second": {"300 K": [874, 676, 478, 279], "600 K": [909, 710, 512, 312], "900 K": [917, 719, 520, 320]}, "third": {"300 K": [866, 668, 470, 272], "600 K": [890, 691, 493, 292], "900 K": [893, 695, 496, 296]}}, "conductivity_over_relaxation_time_1e18_per_ohm_m_s": {"300 K": [0.0017, 0.017, 0.17, 1.7], "600 K": [0.0011, 0.011, 0.11, 1.1], "900 K": [0.00081, 0.0081, 0.081, 0.79]}, "conductivity_over_relaxation_time_by_axis_1e18_per_ohm_m_s": {"best conducting": {"300 K": [0.0042, 0.042, 0.42, 4.0], "600 K": [0.0026, 0.026, 0.26, 2.5], "900 K": [0.0019, 0.019, 0.19, 1.8]}, "second": {"300 K": [0.00073, 0.0073, 0.073, 0.72], "600 K": [0.00054, 0.0054, 0.054, 0.53], "900 K": [0.00044, 0.0044, 0.044, 0.44]}, "third": {"300 K": [0.00023, 0.0023, 0.023, 0.22], "600 K": [0.00015, 0.0015, 0.015, 0.15], "900 K": [0.00011, 0.0011, 0.011, 0.11]}}, "fermi_level_below_the_valence_band_top_eV": {"300 K": [-0.21, -0.15, -0.09, -0.03], "600 K": [-0.46, -0.34, -0.22, -0.1], "900 K": [-0.72, -0.54, -0.37, -0.18]}, "conductivity_mass_in_electron_masses": {"300 K": [16, 16, 16, 17], "600 K": [26, 26, 26, 27], "900 K": [35, 35, 35, 36]}, "seebeck_mass_in_electron_masses": {"300 K": [16, 16, 16, 16], "600 K": [11, 11, 11, 10], "900 K": [7.6, 7.6, 7.6, 7.4]}, "highest_power_factor_over_relaxation_time_1e10_W_per_m_K2_s": {"300 K": 11, "600 K": 9.0, "900 K": 7.1}, "doping_at_that_power_factor_per_cm3": {"300 K": 1e+21, "600 K": 1e+21, "900 K": 1e+21}, "seebeck_coefficient_at_that_power_factor_microvolt_per_K": {"300 K": 259, "600 K": 292, "900 K": 301}, "gap_of_these_bands_eV": 4.13}, "structure": {"cell": {"a": 6.848, "b": 4.43, "c": 8.845, "beta": 108.38}, "sites": [["Rb", "2e", 0.207, 0.25, 0.3831], ["Rb", "2e", 0.2175, 0.25, 0.9643], ["O", "2e", 0.808, 0.25, 0.8291], ["H", "2e", 0.6595, 0.25, 0.7886], ["Br", "2e", 0.6764, 0.25, 0.3016]], "relaxed_in": "r²SCAN+rVV10", "starting_structure": "a calculated one from the Materials Project"}, "ground_state": {"method": "r²SCAN+rVV10", "program": "dft", "energy_above_hull_meV_per_atom": 9, "magnetic_order": "none"}, "notes_on_the_results": {"notes": ["The holes are so heavy that they may hop rather than move in bands, which the calculation assumes.", "The bands have a gap of 4.13 eV, against a gap of 4.13 eV without spin–orbit coupling. Without spin–orbit coupling the ground state has a narrower gap, of 4.03 eV, but these bands' own was kept.", "Within 0.3 eV of their top, the valence bands have maxima at the zone-boundary point k = (0.5, 0, 0) (one valley), at the zone-boundary point k = (0.5, 0.5, −0.5) (one valley, shared by 2 bands, 0.01 eV lower) and at the zone-boundary point k = (0.5, 0.5, 0) (one valley, shared by 2 bands, 0.04 eV lower). Here k is in the reciprocal axes of the conventional cell. Valleys with a barrier of under 15 meV between them count as one. Where two bands cross, the interpolation can make the crossing look like a valley.", "The sums count the calculated bands' states within 1.2 eV of the band edges, with BoltzTraP2's limit on the Fermi function's argument (fd._FD_XMAX) set to 60. For the second set, our script finds the mean squared velocity at each energy in bins of 0.005 meV, on up to eight randomly shifted k-meshes.", "BoltzTraP2 interpolated the bands from 444 k-points that symmetry leaves distinct, and misses further points near the edges by about 1 meV. The crystal's lattice planes lie up to 8.4 Å apart, so each k-point near a band edge was put on a line of 12 across the zone, at right angles to those planes. As a check, the sums were repeated with lines of half as many, and with a Fourier series that is smoother from one line to the next, each time with other random shifts. That changes the given tables of Seebeck coefficients and conductivities by 2% or less, with a coefficient's size taken as at least 86 μV/K and at most 500.", "The highest power factor is sought among the dopings of 10¹⁷ to 10²¹ per cm³ that give the coefficient the carriers' own sign, and leave the Fermi level within 0.5 eV of the gap. At 300, 600 and 900 K it is still rising at one of those limits."]}, "run_times": {"this_property": ["r²SCAN single point, 2 runs (10 atoms): 7 s (36 k-points) and 13 s (144 k-points) on 4 vCPUs (AMD EPYC).", "r²SCAN single point with band energies (10 atoms, 36 k-points, bands at 96 k-points): 9 s on 16 vCPUs (AMD EPYC).", "r²SCAN single point with band energies (10 atoms, 36 k-points, bands at 37 k-points): 7 s on 4 vCPUs (AMD EPYC).", "r²SCAN+SOC single point with band energies, 3 runs (10 atoms, 36 k-points): from 13 s (bands at 46 k-points) to 28 s (bands at 76 k-points) on 16 vCPUs (Intel Xeon), summing to 56 s.", "r²SCAN+SOC single point with band energies, 2 runs (10 atoms, 36 k-points, bands at 159 k-points): 22 to 23 s each on 16 vCPUs (Intel Xeon).", "BoltzTraP2, band interpolation and Boltzmann transport, 3 runs (10 atoms, 9 bands): from 16 s (444 irreducible k-points) to 17 s (303 irreducible k-points) on 4 vCPUs (AMD EPYC), summing to 50 s.", "BoltzTraP2, band interpolation and search for valleys (10 atoms, 9 bands, 132 irreducible k-points): 2 s on 4 vCPUs (AMD EPYC).", "Together these used 35 vCPU-minutes."]}}